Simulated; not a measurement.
{"formula": "Ba2Mg3F10", "space_group": "C2/m", "property": "point defect", "of": {"defect": "interstitial H"}, "method": {"name": "HSE06 supercell at one k-point, with the atoms held where r²SCAN left them after a search in PBEsol, and corrected for its size", "program": "VASP 6.6.1, with our DFT code for the band gap and the permittivities, and pydefect 0.10.1 for the correction", "known_error": "Hydrogen's levels were 0.09 eV from measured ones on average in eight semiconductors, though in wide gaps it came out deep where a shallow state is also seen."}, "notes": ["Charges from +1 to −1 were calculated, in a supercell of 60 atoms whose images lie 9.7 Å apart. There, at one mean-value k-point, away from Γ, VASP relaxed eleven defect structures with PBEsol, and then, with r²SCAN, the best at each charge that the defect held. A relaxation stops, often at its first step in the second functional, once it is predicted to gain under 4 meV more in the first or 8 meV in the second, and that gain is counted. One that runs out of steps may have up to 50 meV left. The size correction (after Kumagai and Oba) uses a static permittivity of 8.7 to 11.4 by axis.", "Only its likeliest places were calculated, so a lower one may have been missed. Only the nearest neighbours are listed, so longer bonds may be left out.", "The remaining notes are on the crystal's structure and ground state.", "The gap of a halide in r²SCAN is typically 25 to 35% too narrow, by our tests."], "caution": "Some of these results are doubtful; see the notes after them.", "structure": {"cell": {"a": 18.487, "b": 5.931, "c": 7.783, "beta": 112}, "sites": [["Ba", "4i", 0.1143, 0, 0.7203], ["Ba", "4i", 0.2172, 0, 0.3154], ["Mg", "4g", 0, 0.2465, 0], ["Mg", "4i", 0.3227, 0, 0.984], ["Mg", "4i", 0.4262, 0, 0.5456], ["F", "4e", 0.25, 0.25, 0], ["F", "4h", 0, 0.2805, 0.5], ["F", "4i", 0.0168, 0, 0.1801], ["F", "4i", 0.2634, 0, 0.7195], ["F", "4i", 0.3664, 0, 0.2566], ["F", "4i", 0.4781, 0, 0.8179], ["F", "8j", 0.1107, 0.2473, 0.0263], ["F", "8j", 0.148, 0.262, 0.4736]], "relaxed_in": "r²SCAN", "starting_structure": "a calculated one from the Materials Project"}, "values": {"host_band_gap_eV": 9.49, "stable_charges": [1, -1], "transition_levels": [{"charges": "+1/-1", "above_valence_band_eV": 6.26, "below_conduction_band_eV": 3.23}]}, "ground_state": {"method": "r²SCAN", "program": "our DFT code", "energy_above_hull_meV_per_atom": 0, "magnetic_order": "none"}, "notes_on_the_results": {"notes": ["VASP then ran HSE06 on three of the defect's structures and on the perfect cell, with the atoms held. Those are the states that were stable in r²SCAN or might become so, and the hybrid hasn't tested any other charge. The valence-band top is the perfect cell's highest level, moved by r²SCAN's step from its k-point to the true top, and the gap of 9.5 eV is HSE06's by our DFT code.", "As the Fermi level rises through the gap, the defect's charge goes from +1 to −1. (+1/−1) lies 6.26 eV above the valence-band top and 3.23 eV below the conduction-band bottom. It takes more than one electron at once (negative U), and there the charge 0 lies 1.31 eV higher.", "Counting from the valence-band top, the study from r²SCAN's energies, in the same gap, has (+1/−1) at 6.20 eV.", "At a charge of +1, it has 2 F at 1.12 to 1.17 Å. At a charge of −1, it has 1 Mg at 1.84 Å and 2 Ba at 2.40 Å, and 2 F atoms have moved 0.7 Å away from it.", "HSE06 often makes so wide a gap too narrow, by a few tenths of an eV or, in the widest, by over 2 eV, so levels may lie further from one edge or both than is given, and one just inside the true gap may be missed."]}, "run_times": {"this_property": ["Our DFT code, r²SCAN single point (30 atoms, 24 k-points): 8 s on 16 vCPUs (Intel Xeon).", "Our DFT code, HSE06 single point with band energies (30 atoms, 16 k-points, bands at 1 k-point): 2.1 min on 16 vCPUs (AMD EPYC).", "Our DFT code, r²SCAN single point with band energies (30 atoms, 48 k-points, bands at 4 k-points): 13 s on 16 vCPUs (AMD EPYC).", "Our DFT code, r²SCAN DFPT Γ-point phonons, permittivity and Born charges with their ground state (30 atoms, 24 k-points, further k-points of its own for the field's response): 5 s on one H100 GPU.", "pydefect, finite-size charge corrections, 13 runs: 2 to 3 s each on 4 vCPUs, summing to 29 s.", "Its runs, timed or not, include those on the perfect crystal, and the semilocal search for the defect's structures."]}}